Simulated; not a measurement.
{"what": "The least recoil energy that knocks Cl off a surface, as in sputtering and in the ion step of plasma atomic layer etching", "surface": "bare W(110), then modified (added Cl: 9 in the cell, or 10.6 per nm²)", "kick": "It's given to the Cl atom, along the outward normal.", "series": "Other records change the material, its ending, the modifier, its coverage, the kicked atoms or the angle.", "method": "Born–Oppenheimer molecular dynamics in plane-wave PAW DFT, with r²SCAN in VASP, a cutoff of 400 eV and no dipole correction. It has a shifted 2×2 mesh, Gaussian smearing of 0.2 eV, whose free energy it follows, and the PAW files Cl and W.", "search": "The kicked atoms are given one common velocity, and the rest start still, at 0 K. Velocity Verlet moves them on VASP's forces, with no thermostat and a time step that keeps each move under about 0.1 Å. As bonds stretch, the electrons are solved again from spin-polarised starts, and a lower state is taken. A trial near the threshold then goes back to about where that state became the lower. The energy that it still gains is added to the outward motion of the kicked atoms and their ligands. A trial ends once the leading atom has turned back, or has come clear, with whatever it carries, by 2.5 Å more than the covalent radii's sum and at least 4 Å, or by 0.8 Å less once it's over the whole slab and pulled by under 0.2 eV/Å. One that does neither in 1.6 ps or 700 steps, or that nears the slab's next image, counts as not leaving. One that is clear counts as leaving if it has energy to spare. That is its kinetic energy along the normal, less the binding that remains and the numerical drift of the total energy, of which a hot molecule, or one with atoms that weren't kicked, is charged only its rise's share. The binding comes from the slab and the fragment calculated apart, each neutral and as it stands. Kicks are tried until one that takes it off and one that doesn't lie within 6%. That assumes that a stronger kick never does less, which can fail where the atom runs into others or can take them with it. Where that seemed likely, a weaker kick was tried too.", "limits": "This is one site and one direction, and counts only the first flight. What leaves is taken to be neutral, and the electrons stay in their lowest state that was found. Their total spin is free to change, which a real flight may be too quick for, and would then cost more. There are no vibrations, which would spread the threshold, and no spin–orbit coupling, which would lower it for a heavy open-shell atom. It isn't the ion energy at which sputtering begins, since an ion passes on only part of its energy, and that has to be turned outwards.", "check_against_measurements": "Three thresholds in r²SCAN were checked against electron-beam damage. A threshold's largest part is the energy to free an atom, which was checked by 24 elements' cohesive energies, without zero-point or spin–orbit terms. In r²SCAN those are a mean of 0.36 eV (6%) off, and the differences between elements 0.51 eV (25%), of which 94% have the right sign. The three thresholds meet the marks that were set beforehand, but those differences miss theirs, of 20%, so a comparison between elemental solids is rough. Its bonds to other elements weren't checked.", "slab": "W₆₀Cl₉, over 85 Å². The slab was cut from the bulk crystal, with 5 atomic layers. The lowest 2 are held at the bulk's places. The modified layer is the lowest, in r²SCAN+rVV10 in our DFT code, of those that learned potentials proposed after 11,817 trial structures. A plasma leaves a layer that is less ordered, and often thicker. Its lattice is r²SCAN+rVV10's, from our DFT code. Its free atoms were relaxed in r²SCAN in VASP, to a largest force of 0.02 eV/Å.", "threshold_in_r²SCAN": {"eV": 3.59, "between_eV": [3.569, 3.765], "found": "where the spare energy vanishes, by interpolation", "the_Cl_leaves_just_above_it_as": "Cl", "ratio_to_the_frozen_removal_energy": 1.0}, "doubts": ["Some of these results are doubtful; see the notes after them."], "the_kicked_atoms": {"about": "In r²SCAN, before the kick. Bonds are judged by distance, up to 1.25 times the covalent radii's sum, but none is counted between a compound's cations, and only one for an H on a non-metal. Bader's charges scatter by about 0.1 e between like atoms.", "kicked_mass_Da": 35.5, "depth_of_the_Cl_under_the_highest_atom_Å": 0.0, "bonds_to_the_rest_Å": {"Cl–W": [2.38]}, "Bader_charges_e": {"the_kicked_Cl": -0.56, "mean_of_the_atoms_that_hold_it": {"W": 0.35}}}, "frozen_removal_energy": {"about": "The energy to take the kicked atoms far away with every atom frozen, theirs and the slab's, as single points on the r²SCAN structure. The slab and the free atoms are each neutral, and each the lowest that a few starting spins led to. The other methods start from r²SCAN's electronic states, and only rVV10 has long-range dispersion. Nothing relaxes, so it's more than a desorption energy.", "eV": {"r²SCAN": 3.61, "r²SCAN+rVV10": 3.84, "PBEsol": 3.91, "RPBE": 3.09}, "the_methods": "agree that it costs energy", "spread_eV": 0.82, "spread_%_of_r²SCAN's": 22.7, "moments_in_r²SCAN_μB": {"free Cl": 1, "the slab that is left": 0.0}}, "trials_in_r²SCAN": [{"kick_eV": 3.569, "outcome": "Cl comes clear, but would fall back", "after_fs": 120, "steps_calculated": 37, "highest_rise_Å": 3.18, "kinetic_energy_along_the_normal_eV": 0.53, "binding_that_remains_eV": 0.59, "spare_eV": -0.02, "gained_by_changes_of_spin_state_eV": 0.03, "drift_of_the_total_energy_%_of_the_kick": -0.9}, {"kick_eV": 3.765, "outcome": "Cl leaves", "after_fs": 109, "steps_calculated": 36, "highest_rise_Å": 3.16, "kinetic_energy_along_the_normal_eV": 0.72, "binding_that_remains_eV": 0.59, "spare_eV": 0.17, "gained_by_changes_of_spin_state_eV": 0.03, "drift_of_the_total_energy_%_of_the_kick": -1.2}, {"kick_eV": 5.353, "outcome": "Cl leaves", "after_fs": 71, "steps_calculated": 34, "highest_rise_Å": 3.02, "kinetic_energy_along_the_normal_eV": 2.34, "binding_that_remains_eV": 0.66, "spare_eV": 1.71, "gained_by_changes_of_spin_state_eV": 0.02, "drift_of_the_total_energy_%_of_the_kick": -0.6}], "the_slowest_flight_that_left": {"about": "In r²SCAN, after the kick of 3.765 eV. The rise, the kinetic energy and the pull are along the normal, for the centre of mass of the kicked atoms with any ligands that hung on them, less any that have broken away. Their moment is that within the PAW spheres, which hold only part of it.", "columns": ["fs", "rise_Å", "kinetic_energy_eV", "the_cell's_potential_energy_eV", "pull_back_eV_per_Å", "moment_μB"], "rows": [[13.37, 0.58, 3.04, 0.72, 1.65, 0.0], [25.01, 1.03, 2.34, 1.4, 1.47, 0.0], [41.28, 1.56, 1.65, 2.04, 1.1, 0.0], [57.19, 2.0, 1.24, 2.41, 0.76, 0.0], [79.39, 2.53, 0.92, 2.68, 0.48, 0.0], [104.7, 3.07, 0.74, 2.82, 0.28, 0.36]], "hardest_pull_eV_per_Å": 1.66, "at_a_rise_of_Å": 0.49, "as_Cl_comes_clear": {"angle_from_the_normal_deg": 0, "kinetic_energy_of_its_sideways_motion_eV": 0.0, "kinetic_energy_of_the_slab_eV": 0.17, "largest_move_of_an_atom_of_the_slab_Å": 0.19}}, "least_energy_of_a_particle_that_could_give_the_kick": {"about": "By the kinematics of one elastic head-on collision, from the r²SCAN threshold. They hold only for one direct hit from behind the atom, as by an electron that has crossed a thin foil, and aren't thresholds for a plasma's ions.", "an_ion_eV": {"He": 9.85, "Ne": 3.88, "Ar": 3.6, "Kr": 4.3, "Xe": 5.36}, "an_electron_keV": 55.1}, "tests_of_the_method": {"The frozen removal energy in r²SCAN on a shifted 4×4 mesh": {"eV": 3.63, "difference_eV": 0.02, "difference_%": 0.5}}, "structure": {"about": "In Å, with atoms counted from 0.", "cell": [[10.485, 0.0, 0.0], [-3.813, 8.088, 0.0], [0.0, 0.0, 25.3]], "symbols": ["W", "W", "W", "W", "W", "W", "W", "W", "W", "W", "W", "W", "W", "W", "W", "W", "W", "W", "W", "W", "W", "W", "W", "W", "W", "W", "W", "W", "W", "W", "W", "W", "W", "W", "W", "W", "W", "W", "W", "W", "W", "W", "W", "W", "W", "W", "W", "W", "W", "W", "W", "W", "W", "W", "W", "W", "W", "W", "W", "W", "Cl", "Cl", "Cl", "Cl", "Cl", "Cl", "Cl", "Cl", "Cl"], "positions": [[-0.477, 4.718, 2.0], [0.0, 7.414, 2.0], [1.43, 0.674, 2.0], [1.906, 3.37, 2.0], [2.383, 6.066, 2.0], [4.289, 2.022, 2.0], [4.766, 4.718, 2.0], [5.242, 7.414, 2.0], [6.672, 0.674, 2.0], [7.149, 3.37, 2.0], [-2.86, 6.066, 2.0], [-0.953, 2.022, 2.0], [0.953, 5.392, 4.235], [5.242, 0.0, 4.235], [2.86, 1.348, 4.235], [3.336, 4.044, 4.235], [3.813, 6.74, 4.235], [5.719, 2.696, 4.235], [6.196, 5.392, 4.235], [0.0, 0.0, 4.235], [8.102, 1.348, 4.235], [-1.906, 4.044, 4.235], [-1.43, 6.74, 4.235], [0.477, 2.696, 4.235], [2.383, 6.066, 6.45], [6.672, 0.674, 6.478], [4.289, 2.022, 6.467], [4.766, 4.718, 6.48], [5.243, 7.414, 6.467], [7.149, 3.37, 6.45], [-2.859, 6.066, 6.478], [1.43, 0.674, 6.45], [-0.953, 2.022, 6.48], [-0.476, 4.718, 6.467], [0.0, 7.414, 6.48], [1.906, 3.37, 6.478], [3.817, 6.747, 8.71], [8.1, 1.351, 8.684], [5.715, 2.69, 8.71], [6.198, 5.389, 8.684], [-0.004, -0.006, 8.71], [-1.902, 4.051, 8.71], [-1.432, 6.743, 8.684], [2.864, 1.355, 8.71], [0.479, 2.693, 8.684], [0.949, 5.386, 8.71], [5.244, -0.003, 8.684], [3.334, 4.047, 8.684], [5.243, 7.414, 10.846], [-0.953, 2.022, 10.874], [7.149, 3.37, 10.91], [-2.86, 6.066, 10.897], [1.43, 0.674, 10.91], [-0.476, 4.718, 10.846], [0.0, 7.414, 10.874], [4.29, 2.022, 10.846], [1.906, 3.37, 10.897], [2.383, 6.066, 10.91], [6.672, 0.674, 10.897], [4.766, 4.718, 10.874], [-3.336, 3.37, 13.293], [5.89, 6.034, 12.739], [0.171, 3.338, 12.739], [3.642, 3.402, 12.739], [-1.124, 6.098, 12.739], [1.43, 0.674, 13.293], [2.383, 6.067, 13.293], [4.937, 0.642, 12.739], [8.408, 0.706, 12.739]], "held_atoms": [0, 1, 2, 3, 4, 5, 6, 7, 8, 9, 10, 11, 12, 13, 14, 15, 16, 17, 18, 19, 20, 21, 22, 23], "kicked_atoms": [60], "direction_of_the_kick": [0, 0, 1], "moves_of_over_0.2_Å_by_the_end_of_the_trial_at_3.765_eV": {"Cl 60": [0.0, 0.0, 3.16]}}, "notes_on_the_results": {"doubts": ["At 3.569 eV much binding remained where the trajectory stopped, 0.59 eV (16% of the kick). That usually means that the fragment still shares charge with the slab, which r²SCAN exaggerates. Any further loss to the slab is neglected.", "At 3.765 eV much binding remained where the trajectory stopped, 0.59 eV (16% of the kick). That usually means that the fragment still shares charge with the slab, which r²SCAN exaggerates. Any further loss to the slab is neglected."]}, "run_times": ["r²SCAN relaxation in VASP (69 atoms): 1,003 s on 32 vCPUs (AMD EPYC).", "single point in VASP (r²SCAN), 7 runs (68 to 69 atoms): 252 to 1,229 s each on 32 vCPUs (AMD EPYC, Intel Xeon).", "single points of a free atom or molecule in VASP, in several spin states (r²SCAN) (1 atoms): 31 s on 16 vCPUs (AMD EPYC).", "a leg of a r²SCAN trajectory in VASP, 6 runs (69 atoms): 2,775 to 5,620 s each on 32 vCPUs (AMD EPYC, Intel Xeon).", "single points in VASP (r²SCAN, r²SCAN+rVV10, PBEsol, RPBE), 2 runs (68 to 69 atoms): 279 to 589 s each on 32 vCPUs (AMD EPYC).", "single points of a free atom or molecule in VASP, in several spin states (r²SCAN, r²SCAN+rVV10, PBEsol, RPBE) (1 atoms): 41 s on 16 vCPUs (AMD EPYC).", "r²SCAN single point in VASP, with Bader's charges by critic2 (69 atoms): 433 s on 32 vCPUs (AMD EPYC)."]}